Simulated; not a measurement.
{"formula": "CuCl", "space_group": "F-43m", "property": "the band gap in LAK, TASK, mTASK or HLE17, semilocal stand-ins for a hybrid", "method": {"name": "a meta-GGA made for gaps, starting from the crystal as relaxed in r²SCAN", "program": "VASP 6.6.1", "settings": {"functional": "mTASK"}, "run_in": "mTASK", "in_general": "Each meta-GGA is self-consistent on the ground state's structure and magnetic order, without spin–orbit coupling. In our tests against measured gaps, mean errors for s–p semiconductors and wide-gap insulators were: TASK +0.1 and −0.5 eV, mTASK +0.4 and +0.5, LAK −0.2 and −2.4, HLE17 −0.3 and −1.7, and r²SCAN −0.6 and −2.5. All were low for oxides with empty d shells, and TASK averaged −0.7 in oxides and fluorides. VASP gives the levels, and our own scripts find the band edges. Any check in GPAW calls Libxc through a wrapper of our own for LAK and HLE17, and makes some of its PAW files afresh."}, "values": {"band_gap_in_mTASK_in_eV": 2.22, "excess_of_the_least_direct_gap_over_the_band_gap_in_mTASK_in_eV": 0}, "structure": {"cell": {"a": 5.357}, "sites": [["Cu", "4a", 0, 0, 0], ["Cl", "4c", 0.25, 0.25, 0.25]], "relaxed_in": "r²SCAN", "starting_structure": "a measured one from the Crystallography Open Database"}, "notes_on_the_results": {"notes": ["Band gap in mTASK, by VASP, on the structure that r²SCAN gave: 2.22 eV, direct, at Γ.", "Band gap in r²SCAN itself, by our DFT code in the ground state: 0.97 eV, direct, at Γ."]}, "run_times": {"this_calculation": ["VASP, mTASK ground state and band-edge search (2 atoms, 8×8×8 k-mesh): 47 s on 16 vCPUs (AMD EPYC)."]}}